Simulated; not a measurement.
{"formula": "ScCu5Ga7", "space_group": "Imm2", "property": "relaxed structure and formation energy", "method": {"name": "r²SCAN", "program": "dft", "known_error": "On alloys and other crystals with few anions or none in our tests, it missed measured formation enthalpies by 0.05 eV per atom and volumes by 1.5% on average. Its competing phases and elements may have used any of our builds. Put on one zero, their energies agreed within 0.13 meV per atom in nine of ten, but about one magnetic run in fifty ended in another state."}, "notes": ["A learned potential took the relaxation's first steps, and DFT finished it. No distortion of lower symmetry was looked for, except any that an order of spins or orbitals brings, so the crystal may be unstable against one.", "The hull is built from a list of measured and predicted phases of these elements, in the same method. Most of those were relaxed by a learned potential and then loosely by DFT, which in a few left the potential's cell as it was.", "In our tests the cohesive energies of 22 transition metals missed by 0.4 eV per atom on average, and a compound carries its elements' errors in proportion.", "The states at the Fermi level are averaged over about 0.1 eV.", "A label such as Cu1 counts that element's sites, in the structure's order.", "The formation energy is relative to hcp Sc (ferromagnetic in r²SCAN, unlike the real metal; the moments lower that metal by about 40 meV per Sc atom), fcc Cu and α-Ga.", "Our list of phases has no other structure of this formula, so none was compared."], "structure": {"cell": {"a": 5.132, "b": 8.666, "c": 8.39}, "sites": [["Sc", "2a", 0, 0, 0], ["Cu", "2b", 0, 0.5, 0.2593], ["Cu", "8e", 0.2477, 0.2523, 0.7466], ["Ga", "2a", 0, 0, 0.3494], ["Ga", "2a", 0, 0, 0.6552], ["Ga", "2b", 0, 0.5, 0.7322], ["Ga", "4d", 0, 0.3133, 0.4893], ["Ga", "4d", 0, 0.3385, 0.0054]], "relaxed_in": "r²SCAN", "before_relaxation": {"source": "a calculated one from the Alexandria database", "space_group": "Imm2", "cell": {"a": 5.179, "b": 8.816, "c": 8.515}, "sites": [["Sc", "2a", 0, 0, 0], ["Cu", "2b", 0, 0.5, 0.2581], ["Cu", "8e", 0.2478, 0.2525, 0.7458], ["Ga", "2a", 0, 0, 0.3502], ["Ga", "2a", 0, 0, 0.6551], ["Ga", "2b", 0, 0.5, 0.7319], ["Ga", "4d", 0, 0.3152, 0.4887], ["Ga", "4d", 0, 0.3374, 0.0047]]}}, "values": {"formation_energy_eV_per_atom": -0.229, "energy_above_hull_meV_per_atom": 31, "cohesive_energy_eV_per_atom": 3.57, "band_gap_eV": 0.0, "states_at_fermi_level_per_eV_per_atom": 0.24, "unenhanced_sommerfeld_coefficient_mJ_per_K2_per_mol_of_atoms": 0.58, "density_g_per_cm3": 7.57, "volume_Å3_per_atom": 14.35, "magnetic_order": "none", "dimensions_of_bonding": 3, "is_polar": true, "nearest_neighbours_Å": {"Cu–Ga": 2.48, "Ga–Ga": 2.56, "Sc–Ga": 2.89}, "neighbours": {"Sc": "10 Ga at 2.89 to 3.22 Å and 10 Cu (4 at 3.25, 2 at 3.27 and 4 at 3.30 Å)", "Cu1": "6 Ga (2 at 2.52, 2 at 2.55 and 2 at 2.71 Å), 4 Cu at 2.54 Å and 2 Sc at 3.27 Å [distorted icosahedron]", "Cu2": "7 Ga at 2.48 to 2.65 Å, 3 Cu (2 at 2.54 and 1 at 2.59 Å) and 2 Sc at 3.25 and 3.30 Å [icosahedron]", "Ga1": "9 Ga at 2.56 to 3.20 Å, 4 Cu at 2.65 Å and 1 Sc at 2.93 Å", "Ga2": "7 Ga (1 at 2.56, 2 at 3.05 and 4 at 3.18 Å), 6 Cu (4 at 2.64 and 2 at 2.71 Å) and 1 Sc at 2.89 Å", "Ga3": "4 Cu at 2.50 Å, 6 Ga (2 at 2.60, 2 at 2.69 and 2 at 2.75 Å) and 2 Sc at 3.22 Å [distorted icosahedron]", "Ga4": "5 Cu (2 at 2.48, 1 at 2.52 and 2 at 2.56 Å), 5 Ga at 2.60 to 3.05 Å and 2 Sc at 3.03 Å", "Ga5": "5 Cu (2 at 2.53, 1 at 2.55 and 2 at 2.62 Å), 8 Ga at 2.69 to 3.20 Å and 1 Sc at 2.93 Å"}, "lowest_mixture_of_other_formulas": [{"formula": "ScCu6Ga6", "space_group": "Immm", "share_of_atoms": 0.667, "formation_energy_eV_per_atom": -0.277, "structure_is_from": "Alexandria"}, {"formula": "CuGa2", "space_group": "Fm-3m", "share_of_atoms": 0.231, "formation_energy_eV_per_atom": -0.099, "structure_is_by_analogy": true}, {"formula": "ScGa3", "space_group": "Pm-3m", "share_of_atoms": 0.103, "formation_energy_eV_per_atom": -0.513, "structure_is_from": "the Materials Project"}], "energy_above_that_mixture_meV_per_atom": 31}, "notes_on_the_results": {"notes": ["The CuGa₂ in the mixture lies 21 meV per atom below a measured form, which is in space group P4/mmm (COD 1524302).", "The relaxed crystal is itself among the listed phases, one from Alexandria.", "No lower state came from starting with parallel or opposed spins."]}, "run_times": {"relaxation_and_ground_state": ["The learned potential PET-MAD, first guess at the structure, which DFT may not use (13 atoms): 11 s on 4 vCPUs (Intel Xeon).", "r²SCAN single point, 8 runs: from 13 s (13 atoms, 45 k-points, spin-polarised) to 91 s (26 atoms, 90 k-points, spin-polarised, light settings) on 4 vCPUs, summing to 4.8 min.", "r²SCAN single point, 2 runs (26 atoms, 96 k-points, spin-polarised, light settings): 35 to 40 s each on 16 vCPUs (AMD EPYC).", "r²SCAN relaxation (13 atoms, 180 k-points, 5 steps): 56 s on 4 vCPUs (Intel Xeon Platinum 8488C).", "r²SCAN single point with band energies (13 atoms, 256 k-points, bands at 228 k-points): 62 s on 4 vCPUs (Intel Xeon 6975P-C).", "Together these used 48 vCPU-minutes."]}}